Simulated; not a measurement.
{"series": "Wet etching of Ge(OSiH₃)₂(SiH₃)–SiH₃, with 3 further water molecules", "what_changes": "the etchant", "about": "These values are gathered from the members' own records, and the series may have further members that aren't given here. A pair of members is compared in the methods that have both. The methods disagree on it if two put it in opposite orders, each by more than any stated margin, and it's otherwise too close to tell if one is within that margin. Signs are counted likewise. A percentage is null where the mean size is within the margin. Agreement between methods doesn't show that they're right.", "quantities": [{"quantity": "the free-energy barrier at 25 °C, in kJ/mol, as the largest rise from the separate reactants, their complex or an intermediate", "methods_and_checks": ["Each cluster is a free molecule, whose name gives the bond that breaks after a dash, or as atoms 1 and 2 of its SMILES, and one step's rate isn't a film's etch rate. The functionals' values are def2-TZVPD single points by PySCF 2.15.1, in SMD water unless another continuum is named, on B3LYP-D4's structures, which a learned potential proposed, and with B3LYP-D4's vibrations. Any CCSD(T) is Psi4 1.11's DLPNO, with MP2's correction to the basis limit and ωB97M-V's solvation. The separate reactants are the cluster alone, and the etchant with its waters, each at 1 mol/L but for water, which is pure. Every method's barrier is along the path whose top is the lowest found by ωB97M-V, though it may start from a minimum beside that path, and every method's highest free energy is on that same path, which needn't be the lowest by the other methods. These calculations missed their check against measurements. ωB97M-V's barriers are 13 kJ/mol (17%) off on average for molecules in water, and order 49 of 53 clearly different pairs rightly, but its differences are about as far off as the measured ones are large. Against films' etch rates it's 27 kJ/mol (30%) off for Si, Ge and their compounds, and 44 (54%) too low for metals' oxides. It orders only 24 of 35 clear pairs of films rightly, and wrongly makes nitride faster than silica in dilute HF, and Ge slower than Si in H₂O₂.", {"for": ["OH⁻"], "about": "Water's own path also runs in such a bath, so a barrier above water's doesn't mean that this etchant slows the step."}, {"for": ["H₂O₂, as an oxidant", "HO₂⁻, as an oxidant", "peracetic acid, as an oxidant"], "about": "In our oxidations by peroxides, ωB97M-V is on average 14 kJ/mol (about 12% of the barrier) above CCSD(T) at 100 highest saddles whose O–O is over 1.7 Å, by up to 49, but on average level with it at 292 shorter ones. So a barrier with a long O–O is probably too high, and its choice between two mechanisms with unlike O–O lengths is unreliable."}, {"for": ["H₂O₂, as an oxidant", "HO₂⁻, as an oxidant", "peracetic acid, as an oxidant"], "about": "The products' complex is the lowest oxidised form that was found, which may lie further steps beyond the last saddle."}], "members": [{"member": "water", "note": "Direct.", "ωB97M-V": 157.9, "PBE0-D3(BJ)": 150.5, "r²SCAN-D4": 149.2, "LC-ωPBE-D3(BJ)": 166.0, "ωB97M-V in C-PCM": 171.1}, {"member": "OH⁻", "note": "Associative. Its record lists a doubt.", "ωB97M-V": 74.1, "PBE0-D3(BJ)": 74.6, "LC-ωPBE-D3(BJ)": 85.3, "ωB97M-V in C-PCM": 74.1}, {"member": "HF", "note": "Associative.", "ωB97M-V": 155.5, "PBE0-D3(BJ)": 154.4, "r²SCAN-D4": 150.3, "LC-ωPBE-D3(BJ)": 163.3, "ωB97M-V in C-PCM": 171.0}, {"member": "F⁻", "note": "Associative. Its record lists a doubt.", "ωB97M-V": 130.3, "PBE0-D3(BJ)": 141.0, "r²SCAN-D4": 132.1, "LC-ωPBE-D3(BJ)": 152.0, "ωB97M-V in C-PCM": 127.8}, {"member": "HF₂⁻", "note": "Associative. Its record lists a doubt.", "ωB97M-V": 151.6, "PBE0-D3(BJ)": 154.5, "r²SCAN-D4": 148.2, "LC-ωPBE-D3(BJ)": 169.1, "ωB97M-V in C-PCM": 152.3}, {"member": "H₂O₂, as an oxidant", "note": "Oxidation in several steps.", "ωB97M-V": 84.9, "PBE0-D3(BJ)": 88.1, "r²SCAN-D4": 73.8, "LC-ωPBE-D3(BJ)": 114.1, "ωB97M-V in C-PCM": 89.4}, {"member": "HO₂⁻, as an oxidant", "note": "Oxidation in several steps.", "ωB97M-V": 38.1, "PBE0-D3(BJ)": 40.8, "r²SCAN-D4": 31.6, "LC-ωPBE-D3(BJ)": 62.6, "ωB97M-V in C-PCM": 35.3}, {"member": "peracetic acid, as an oxidant", "note": "Oxidation in several steps.", "ωB97M-V": 82.0, "PBE0-D3(BJ)": 77.6, "LC-ωPBE-D3(BJ)": 97.1, "ωB97M-V in C-PCM": 89.4}]}, {"quantity": "the path's highest free energy above the separate reactants at 25 °C, in kJ/mol", "methods_and_checks": ["Each cluster is a free molecule, whose name gives the bond that breaks after a dash, or as atoms 1 and 2 of its SMILES, and one step's rate isn't a film's etch rate. The functionals' values are def2-TZVPD single points by PySCF 2.15.1, in SMD water unless another continuum is named, on B3LYP-D4's structures, which a learned potential proposed, and with B3LYP-D4's vibrations. Any CCSD(T) is Psi4 1.11's DLPNO, with MP2's correction to the basis limit and ωB97M-V's solvation. The separate reactants are the cluster alone, and the etchant with its waters, each at 1 mol/L but for water, which is pure. Every method's barrier is along the path whose top is the lowest found by ωB97M-V, though it may start from a minimum beside that path, and every method's highest free energy is on that same path, which needn't be the lowest by the other methods. These calculations missed their check against measurements. ωB97M-V's barriers are 13 kJ/mol (17%) off on average for molecules in water, and order 49 of 53 clearly different pairs rightly, but its differences are about as far off as the measured ones are large. Against films' etch rates it's 27 kJ/mol (30%) off for Si, Ge and their compounds, and 44 (54%) too low for metals' oxides. It orders only 24 of 35 clear pairs of films rightly, and wrongly makes nitride faster than silica in dilute HF, and Ge slower than Si in H₂O₂.", {"for": ["OH⁻"], "about": "Water's own path also runs in such a bath, so a barrier above water's doesn't mean that this etchant slows the step."}, {"for": ["H₂O₂, as an oxidant", "HO₂⁻, as an oxidant", "peracetic acid, as an oxidant"], "about": "In our oxidations by peroxides, ωB97M-V is on average 14 kJ/mol (about 12% of the barrier) above CCSD(T) at 100 highest saddles whose O–O is over 1.7 Å, by up to 49, but on average level with it at 292 shorter ones. So a barrier with a long O–O is probably too high, and its choice between two mechanisms with unlike O–O lengths is unreliable."}, {"for": ["H₂O₂, as an oxidant", "HO₂⁻, as an oxidant", "peracetic acid, as an oxidant"], "about": "The products' complex is the lowest oxidised form that was found, which may lie further steps beyond the last saddle."}], "members": [{"member": "water", "ωB97M-V": 157.9, "PBE0-D3(BJ)": 150.5, "r²SCAN-D4": 149.2, "LC-ωPBE-D3(BJ)": 166.0, "ωB97M-V in C-PCM": 171.1}, {"member": "OH⁻", "ωB97M-V": 68.9, "PBE0-D3(BJ)": 74.6, "LC-ωPBE-D3(BJ)": 85.3, "ωB97M-V in C-PCM": 65.3}, {"member": "HF", "ωB97M-V": 155.5, "PBE0-D3(BJ)": 154.4, "r²SCAN-D4": 150.3, "LC-ωPBE-D3(BJ)": 163.3, "ωB97M-V in C-PCM": 171.0}, {"member": "F⁻", "ωB97M-V": 130.3, "PBE0-D3(BJ)": 141.0, "r²SCAN-D4": 132.1, "LC-ωPBE-D3(BJ)": 152.0, "ωB97M-V in C-PCM": 127.8}, {"member": "HF₂⁻", "ωB97M-V": 151.6, "PBE0-D3(BJ)": 154.5, "r²SCAN-D4": 148.2, "LC-ωPBE-D3(BJ)": 169.1, "ωB97M-V in C-PCM": 152.3}, {"member": "H₂O₂, as an oxidant", "ωB97M-V": 84.9, "PBE0-D3(BJ)": 88.1, "r²SCAN-D4": 73.8, "LC-ωPBE-D3(BJ)": 114.1, "ωB97M-V in C-PCM": 89.4}, {"member": "HO₂⁻, as an oxidant", "ωB97M-V": 32.1, "PBE0-D3(BJ)": 40.8, "r²SCAN-D4": 31.6, "LC-ωPBE-D3(BJ)": 62.6, "ωB97M-V in C-PCM": 30.4}, {"member": "peracetic acid, as an oxidant", "ωB97M-V": 82.0, "PBE0-D3(BJ)": 77.6, "LC-ωPBE-D3(BJ)": 97.1, "ωB97M-V in C-PCM": 89.4}]}, {"quantity": "the free energy of the whole reaction with the neutral reagent, between separate molecules with no explicit water at 25 °C, in kJ/mol", "methods_and_checks": ["Each cluster is a free molecule, whose name gives the bond that breaks after a dash, or as atoms 1 and 2 of its SMILES, and one step's rate isn't a film's etch rate. The functionals' values are def2-TZVPD single points by PySCF 2.15.1, in SMD water unless another continuum is named, on B3LYP-D4's structures, which a learned potential proposed, and with B3LYP-D4's vibrations. Any CCSD(T) is Psi4 1.11's DLPNO, with MP2's correction to the basis limit and ωB97M-V's solvation. The separate reactants are the cluster alone, and the etchant with its waters, each at 1 mol/L but for water, which is pure.", "Against eight measured equilibria, ωB97M-V's net reactions are 28 kJ/mol (109%) too favourable for the four in which HF replaces a borate's OH, and 6 (47%) off on average for the rest.", {"for": ["HF"], "about": "Against the NBS tables (Wagman et al., J. Phys. Chem. Ref. Data 11, Suppl. 2, 1982), ωB97M-V in SMD hydrates a lone HF 14 kJ/mol (43%) too weakly, and a water 4 kJ/mol (16%) too strongly, which by itself makes the side with HF too high."}], "members": [{"member": "water", "ωB97M-V": -41.9, "PBE0-D3(BJ)": -25.9, "r²SCAN-D4": -39.8, "LC-ωPBE-D3(BJ)": -32.3, "CCSD(T)": -37.1, "ωB97M-V in C-PCM": -44.2}, {"member": "HF", "ωB97M-V": -68.5, "PBE0-D3(BJ)": -49.6, "r²SCAN-D4": -66.5, "LC-ωPBE-D3(BJ)": -57.7, "CCSD(T)": -59.7, "ωB97M-V in C-PCM": -69.5}, {"member": "H₂O₂, as an oxidant", "ωB97M-V": -456.5, "PBE0-D3(BJ)": -434.2, "r²SCAN-D4": -447.4, "LC-ωPBE-D3(BJ)": -450.6, "CCSD(T)": -465.0, "ωB97M-V in C-PCM": -457.9}, {"member": "peracetic acid, as an oxidant", "ωB97M-V": -459.9, "PBE0-D3(BJ)": -435.2, "r²SCAN-D4": -441.3, "LC-ωPBE-D3(BJ)": -455.0, "CCSD(T)": -465.6, "ωB97M-V in C-PCM": -459.3}], "agreement": {"margin": 4.0, "all methods": {"on_each_member's_sign": {"agree": 4, "disagree": 0}, "on_each_pair's_order": {"agree": 5, "disagree": 1}}, "PBE0-D3(BJ) against ωB97M-V": {"on_each_member's_sign": {"agree": 4, "disagree": 0}, "on_each_pair's_order": {"agree": 5, "disagree": 0, "too_close_to_tell": 1}, "mean_difference": 20.5, "mean_absolute_difference_as_percent_of_the_mean_size": 8.0, "mean_absolute_difference_in_changes_between_members_as_percent_of_their_mean_size": 1.8}, "r²SCAN-D4 against ωB97M-V": {"on_each_member's_sign": {"agree": 4, "disagree": 0}, "on_each_pair's_order": {"agree": 5, "disagree": 0, "too_close_to_tell": 1}, "mean_difference": 7.95, "mean_absolute_difference_as_percent_of_the_mean_size": 3.1, "mean_absolute_difference_in_changes_between_members_as_percent_of_their_mean_size": 3.5}, "LC-ωPBE-D3(BJ) against ωB97M-V": {"on_each_member's_sign": {"agree": 4, "disagree": 0}, "on_each_pair's_order": {"agree": 5, "disagree": 0, "too_close_to_tell": 1}, "mean_difference": 7.8, "mean_absolute_difference_as_percent_of_the_mean_size": 3.0, "mean_absolute_difference_in_changes_between_members_as_percent_of_their_mean_size": 1.3}, "CCSD(T) against ωB97M-V": {"on_each_member's_sign": {"agree": 4, "disagree": 0}, "on_each_pair's_order": {"agree": 5, "disagree": 0, "too_close_to_tell": 1}, "mean_difference": -0.15, "mean_absolute_difference_as_percent_of_the_mean_size": 2.7, "mean_absolute_difference_in_changes_between_members_as_percent_of_their_mean_size": 3.8}, "ωB97M-V in C-PCM against ωB97M-V": {"on_each_member's_sign": {"agree": 4, "disagree": 0}, "on_each_pair's_order": {"agree": 5, "disagree": 0, "too_close_to_tell": 1}, "mean_difference": -1.03, "mean_absolute_difference_as_percent_of_the_mean_size": 0.5, "mean_absolute_difference_in_changes_between_members_as_percent_of_their_mean_size": 0.6}}}]}